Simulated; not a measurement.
{"formula": "Ca3(BH4)3(BO3)", "space_group": "Cmc2_1", "property": "barrier to an ion's migration", "of": {"ion": "Ca", "charge": 2, "mechanism": "interstitial", "path": "the easiest"}, "method": {"name": "HSE06 in a supercell, on paths from nudged elastic bands in the learned potential PET-OMat", "program": "The DFT code, with UPET 0.3.1 and ASE 3.30 for the paths", "known_error": "In our tests on 21 barriers of charged defects in insulators, nearly all of them vacancies, HSE06 missed the measured one by 0.16 eV on average and was too low in 17, where r²SCAN missed by 0.13 eV."}, "notes": ["The barrier is the least energy, above the lowest form of one isolated interstitial, at which the hops that were found join into an endless path. The energy to make the interstitial, its binding to other defects, and zero-point motion are left out.", "The potential's own figures and the hops' lengths come from structures that the learned potential PET-OMat relaxed and DFT didn't. The potential was trained on PBE, and has no notion of charge.", "HSE06 samples the supercell's whole zone with one special k-point.", "Within one search, any second potential only recalculates the energies, with no atom moved, and its figures aren't given here.", "The search follows a limited number of forms and hops, and can miss a lower path.", "Fixed settings of the search for hops, unless a run says otherwise: BFGS relaxes the defect's forms to 0.015 eV/Å or for 150 steps, whichever comes first. Each hop is first relaxed halfway along, in up to 5 of the roomiest ways past the atoms in between. Only hops that may bear on a barrier, and a few more, get a band, by one of those ways. Another way gets one only if its middle lies below that band's top, so a lower way can be missed. A band starts with 5 to 9 images between its ends, and has springs of 1 eV/Å² and the improved tangent. FIRE moves it to 0.3 eV/Å or for 25 steps, and then, with its top image climbing and looser limits for the others, to 0.04 eV/Å or for 80 steps. A band that passes a resting place is split there. A top image that hasn't settled is then moved on its own, by BFGS. A hop is given up if its ends relax to other places, if over 0.12 eV/Å is left on its top image, or if an atom jumps over 2.2 Å between images. In a larger cell BFGS relaxes each form and saddle to 0.01 eV/Å or for 110 steps, with a saddle kept from moving along its unstable mode, or along its band if none is found. It counts as lost there if its fastest atom's distance to one of its 4 nearest neighbours changes by over 0.3 Å. Any band still running 120 minutes into the search is stopped, and so is any relaxation at 180 minutes.", "Fixed settings of the denser bands in PET-OMat: up to 12 hops that still have no saddle, and may decide the easiest path or the barrier that was asked for, get such bands from two starts, and keep the lower. Those have 7 to 35 images between their ends, whatever number the run has set, and springs of 5 eV/Å². FIRE moves them whole for up to 250 steps, and only then do their top images climb, by BFGS. They are given up 220 minutes into the search, and in this potential the search's other two limits on time are 180 minutes longer than usual.", "Fixed settings of DFT's correction of a hop: it takes up to 10 quasi-Newton steps, which start from the potential's force constants and move no atom over 0.2 Å. They end once the next is predicted to change the energy by under 0.02 eV, or 0.06 after the last that is allowed, and that change is added. A saddle whose first forces reach 0.15 eV/Å (rms) is also tested by a step off it, if any step is left. HSE06 takes its own such steps after the semilocal functional's, from that one's geometry and force constants wherever it has settled the cell.", "The remaining notes are on the crystal's structure and ground state.", "The gap in r²SCAN is typically 20 to 30% too narrow, by our tests."], "caution": "Some of these results are doubtful; see the notes after them.", "values": {"barrier_eV": 1.92, "path_crosses_the_crystal": "in the ab plane", "hops_calculated_in_DFT": [{"between": "two like interstitial sites", "atoms_move_by_Å": [4.51, 3.56], "saddle_above_the_lowest_form_eV": 1.92}, {"between": "two like interstitial sites", "atoms_move_by_Å": [4.24, 4.14], "saddle_above_the_lowest_form_eV": 2.17}, {"between": "two like interstitial sites", "atoms_move_by_Å": [4.22, 4.1], "saddle_above_the_lowest_form_eV": 2.36}, {"between": "two like interstitial sites", "atoms_move_by_Å": [4.38, 4.08], "saddle_above_the_lowest_form_eV": 2.39}, {"between": "two like interstitial sites", "atoms_move_by_Å": [4.36, 4.15], "saddle_above_the_lowest_form_eV": 2.71}, {"between": "two like interstitial sites", "atoms_move_in_step": false, "atoms_move_by_Å": [4.48, 4.45], "saddle_above_the_lowest_form_eV": 3.3}], "neighbours_of_the_ion_that_moves_farthest": {"at_the_limiting_saddle": "6 H at 2.19 to 2.40 Å and 2 O at 2.30 to 2.39 Å", "nearest_other_atom_there": "B at 2.49 Å"}, "by_the_learned_potential_alone": {"barrier_without_size_correction_eV": 1.8, "energies_along_the_limiting_hop_without_size_correction_eV": [0.0, 0.36, 0.97, 1.34, 1.67, 1.8, 1.72, 1.73, 1.35, 0.59, 0.0], "limiting_hop_bows_by_Å": 0.8}}, "structure": {"cell": {"a": 8.937, "b": 7.999, "c": 11.748}, "sites": [["Ca", "4a", 0, 0.0793, 0], ["Ca", "8b", 0.2318, 0.2217, 0.2684], ["H", "4a", 0, 0.3508, 0.7928], ["H", "4a", 0, 0.4105, 0.3339], ["H", "8b", 0.1088, 0.4879, 0.1932], ["H", "8b", 0.1245, 0.2405, 0.4523], ["H", "8b", 0.1623, 0.3356, 0.979], ["H", "8b", 0.1799, 0.1238, 0.5945], ["H", "8b", 0.2442, 0.3575, 0.5643], ["B", "4a", 0, -0.001, 0.7758], ["B", "4a", 0, 0.4931, 0.754], ["B", "8b", 0.2235, 0.2213, 0.5216], ["O", "4a", 0, 0.1233, 0.1932], ["O", "8b", 0.1329, 0.0485, 0.8241]], "relaxed_in": "r²SCAN", "starting_structure": "a calculated one from the Materials Project"}, "ground_state": {"method": "r²SCAN", "program": "dft", "energy_above_hull_meV_per_atom": 0, "magnetic_order": "none"}, "notes_on_the_results": {"notes": ["The supercell has 88 atoms and repeats every 8.0 Å, with the crystal's lattice held. The interstitial is made by adding Ca²⁺, against a uniform background charge, so no polaron goes with it. The lattice is r²SCAN's, and HSE06's own could give another barrier. PET-MAD was tried first, but didn't reach the saddle of a hop that might decide the barrier. The potential has no notion of charge, so its own energies may be those of another charge.", "As the potential relaxes it in this supercell, without DFT, the interstitial is at (0.00, 0.52, 0.01), with 10 H at 2.26 to 2.54 Å and 6 B at 2.80 to 3.15 Å.", "The barrier isn't corrected for the strain between the defect and its periodic copies, which is often worth 0.1 eV. The potential's correction, from a cell of 176 atoms (12.0 Å), wasn't applied, since not every form and saddle could be followed into that cell. With the larger cell's energies, the potential's own barrier would go from 1.80 to 0.09 eV. No elastic band was run there, and its forms and saddles were only relaxed again, so one of them may have turned into another. By a sum over point charges, the charge's interaction with its copies makes the barrier too high by about 0.4 eV divided by the static permittivity, which wasn't calculated.", "For comparison, r²SCAN by the DFT code puts the limiting saddle 1.96 eV above the same form of the interstitial, in the same supercell, where HSE06 has 1.91.", "On the interstitial as r²SCAN had relaxed it, HSE06 found forces of 0.08 eV/Å (rms), for which the change from relaxing, under 0.02 eV, was only estimated. On the saddle as r²SCAN had relaxed it, HSE06 found forces of 0.08 eV/Å (rms), and took 1 step, which moved atoms by up to 0.08 Å."]}, "run_times": {"this_property": ["HSE06 single point, 12 runs: from 14 s (44 atoms, 8 k-points) to 25 s (89 atoms, 1 k-point, charged cell) on 16 vCPUs, summing to 4.3 min.", "r²SCAN single point, 21 runs: from 8 s (44 atoms, 8 k-points) to 15 s (89 atoms, 1 k-point, charged cell) on 4 vCPUs, summing to 3.6 min.", "The learned potential PET-MAD, relaxations and nudged elastic bands for an interstitial's hops, then single points of the smaller cell in PET-OMat (89 atoms, at least 33 paths, minima and saddles relaxed again with 177 atoms): 5.5 h on 16 vCPUs (AMD EPYC).", "The learned potential PET-OMat, relaxations and nudged elastic bands for an interstitial's hops, then single points of the smaller cell in PET-MAD (89 atoms, at least 6 paths, minima and saddles relaxed again with 177 atoms): 3.8 h on 16 vCPUs (AMD EPYC).", "The learned potential PET-OMat, finite-difference Hessian to precondition DFT's steps, 7 runs (89 atoms): 53 s to 1.7 min each on 4 vCPUs, summing to 8.3 min.", "Together these used 151 vCPU-hours."]}}